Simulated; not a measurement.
{"formula": "Zr2CoSi", "space_group": "Amm2", "property": "magnetic ordering temperature, exchange couplings and magnons", "method": {"name": "r²SCAN linear response, with a classical Monte Carlo", "program": "The DFT code and UppASD 6.0.2"}, "notes": ["The spins are turned slightly, with all the electrons free to relax, and the energy is mapped on E = −Σ J e·e over pairs of unit vectors, so a positive J favours parallel spins.", "The model leaves out anisotropy, which can hold a collinear order against a small gain.", "The Curie–Weiss temperature is much rougher than an ordering temperature, and can have the wrong sign where couplings compete.", "A coupling's neighbours are the number of such pairs that an atom of its first site has, on average.", "An element's sites are numbered as they come in the structure.", "The remaining notes are on the crystal's structure and ground state.", "r²SCAN puts the magnetic metals Cr, Fe and Co too low in energy beside many of their compounds, so one that has been made can seem unstable, most of all where that element is among its competing phases.", "r²SCAN can give a metal moments that are too large, or that the real one lacks, and can choose the wrong order."], "caution": "Some of these results are doubtful; see the notes after them.", "values": {"neel_temperature_K": null, "mean_field_temperature_K": null, "curie_weiss_temperature_K": -144, "model_keeps_the_order": false, "magnon_bandwidth_meV": null, "mean_spins_with_what_they_induce_μB": {"Co": 1.25}, "chief_couplings": [{"pair": "Co–Co", "distance_Å": 3.63, "neighbours": 2, "spins": "parallel", "J_meV": 10.6}, {"pair": "Co–Co", "distance_Å": 3.85, "neighbours": 2, "spins": "opposed", "J_meV": -10.8}, {"pair": "Co–Co", "distance_Å": 5.33, "neighbours": 4, "spins": "opposed", "J_meV": -9.0}, {"pair": "Co–Co", "distance_Å": 6.58, "neighbours": 8, "spins": "parallel", "J_meV": 0.9}, {"pair": "Co–Co", "distance_Å": 7.26, "neighbours": 2, "spins": "parallel", "J_meV": -7.9}, {"pair": "Co–Co", "distance_Å": 8.34, "neighbours": 8, "spins": "parallel", "J_meV": 0.8}, {"pair": "Co–Co", "distance_Å": 10.89, "neighbours": 2, "spins": "parallel", "J_meV": -1.6}]}, "structure": {"cell": {"a": 3.846, "b": 3.631, "c": 10.03}, "sites": [["Zr", "2a", 0, 0, 0], ["Zr", "2b", 0.5, 0, 0.2863], ["Co", "2a", 0, 0, 0.7251], ["Si", "2b", 0.5, 0, 0.5714]], "relaxed_in": "r²SCAN", "starting_structure": "a calculated one from the Alexandria database"}, "ground_state": {"method": "r²SCAN", "program": "dft", "energy_above_hull_meV_per_atom": 72, "magnetic_order": "antiferromagnetic"}, "notes_on_the_results": {"notes": ["In this calculation it is a metal. The moment on Zr1 (0.13 μB) counts as induced, and not as a spin. Induced moments are by Hirshfeld's partitioning.", "All of one atom's couplings add up to: Co +73.2 meV. In such a sum each counts as positive where it favours this order. The model fades them out between 12 and 24 Å, and each sum is of the faded ones, though the chief couplings are given whole. In the model, parallel spins lie 55 meV per spin above this order, with the structure held.", "Cooled in UppASD, the model ends in a spiral or canted state, 3.6 meV per spin below this order. That gain is 9.0% of the cooled state's energy. In that state the Co–Co pairs at 3.63 Å that are parallel in this order have a mean cosine of +0.57, and the Co–Co pairs at 7.26 Å that are parallel in this order have a mean cosine of −0.35.", "In a classical Monte Carlo (UppASD) the cooled state orders at 219 K, against 309 K in mean field. Since that state isn't the collinear order that was calculated, neither of its temperatures is given as a value. Couplings from small turns may not hold so far from the calculated order, so they suggest only that turning some spins would lower it.", "The response is on a k-mesh of 900 points, with a smearing of 0.1 eV.", "A metal's distant couplings converge slowly. In our test on 142 metals of up to 16 atoms, by the force theorem, a k-mesh 1.5 times as fine, with the couplings faded out by 36 Å, changed the mean-field temperature by a median 1%. It changed those stiffnesses and magnon speeds that we would give as values by a median 3%, and one in ten by over 14%, and it reversed the order's stability against small turns in 9 of the metals."]}, "run_times": {"this_property": ["r²SCAN single point (8 atoms, 135 k-points, spin-polarised, light settings): 14 s on 4 vCPUs (Intel Xeon).", "r²SCAN single point with exchange couplings (8 atoms, 900 k-points, spin-polarised): 5.3 min on 16 vCPUs (Intel Xeon).", "UppASD, classical Heisenberg Monte Carlo temperature scan with the model's ground state (2 spins and 820 couplings per cell, supercells of some thousands of spins): 19 min on 2 vCPUs (Intel Xeon).", "Together these used 2.1 vCPU-hours."]}}